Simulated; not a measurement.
{"formula": "BaBi", "space_group": "C2/m", "property": "orbital make-up of the electronic states", "method": {"name": "r²SCAN+rVV10, with Löwdin's projections of the states", "program": "our DFT code", "known_error": "In our tests on 61 crystals, our DFT code and VASP agreed within 0.05 eV on a centre and 1 point on a share nine times in ten, but another choice of orbitals often changes a share by 10 to 60% of itself, and typically moves a centre by 0.1 eV, or by 0.3 for an early metal's d and 0.7 for a metal's p."}, "notes": ["Our DFT code projects the states on free atoms' orbitals, made orthogonal by Löwdin's method, and our own script averages over energy, so counts and shares are approximate.", "A shell's centre is the mean energy of the middle 80% of its filled states, over all its element's atoms, and its marks are the means around their 10% and 90% points. Its count includes its share of the bonds, so a formally empty shell has one too.", "Energies are from the Fermi level, and states are counted down to −17 eV. A shell may have gaps between its marks, so its centre is a mean and needn't be a level. Weight in a distant band can pull a mark far out, and the centre too.", "Densities of states are of both spins, and are converged to about 5%, except beside narrow peaks and in dips. Those at the Fermi level are averaged over about 0.1 eV, so beside a steep edge they take in its tail.", "The rest of the states lies in shells that aren't named, such as most elements' outer s, or in no orbital, as between the atoms. Most metals' empty p shells aren't projected on, so their neighbours' counts and shares take in part of that weight.", "The empty d shell of Ba is projected on for the shares, and not for the counts.", "The d shell of Ba is wide enough to take in part of the neighbours' states, so its weight at the Fermi level can be too high.", "These states are calculated without spin–orbit coupling, which would split Ba 5p and Bi 6p."], "structure": {"cell": {"a": 12.859, "b": 4.904, "c": 5.376, "beta": 101.19}, "sites": [["Ba", "4i", 0.1233, 0, 0.2444], ["Bi", "4i", 0.402, 0, 0.288]], "relaxed_in": "r²SCAN+rVV10", "starting_structure": "a calculated one from the Alexandria database"}, "values": {"filled_shells": {"Ba 5p": {"electrons_per_atom": 6.0, "centre_eV": -14.11, "lower_mark_eV": -14.5, "upper_mark_eV": -13.7}, "Bi 6s": {"electrons_per_atom": 1.8, "centre_eV": -10.41, "lower_mark_eV": -11.5, "upper_mark_eV": -9.5}, "Bi 6p": {"electrons_per_atom": 4.4, "centre_eV": -1.86, "lower_mark_eV": -3.6, "upper_mark_eV": -0.7}}, "states_at_the_fermi_level_per_eV_per_atom": 0.18, "mean_states_per_eV_per_atom_in_ranges_from_the_fermi_level": {"−1.5 to 0 eV": 0.64, "−0.3 to 0 eV": 0.14, "0 to 0.3 eV": 0.31, "0 to 1.5 eV": 0.45}, "shares_at_the_fermi_level_percent": {"Bi 6p": 56, "Ba 5d": 31, "Bi 6s": 4, "the rest": 8}, "states_at_the_fermi_level_per_eV_per_atom_of_its_element": {"Ba 5d": 0.11, "Bi 6s": 0.016, "Bi 6p": 0.2}}, "ground_state": {"method": "r²SCAN+rVV10", "program": "our DFT code", "energy_above_hull_meV_per_atom": 59, "magnetic_order": "none"}, "notes_on_the_results": {"notes": ["Within 1.5 eV of the Fermi level the density of states, per eV and atom and averaged over about 0.1 eV, is highest (0.91) at −1.25 eV. Within 1.5 eV of the Fermi level it is lowest (0.12) at −0.15 eV.", "The remaining notes are on the crystal's structure and ground state.", "Another structure of this formula, one from Alexandria in space group P6_3/mmc, lies 29 meV per atom below the crystal.", "Spin–orbit coupling takes the ground state's density of states at the Fermi level from 0.18 to 0.22 per eV per atom."]}, "run_times": {"this_property": ["Our DFT code, r²SCAN+rVV10 single point with density of states, 2 runs (4 atoms, 448 k-points, 2,925-point k-mesh for the density of states): 26 to 30 s each on 16 vCPUs (AMD EPYC).", "Of these, the runs added for the analysis of the shells (methods run: r²SCAN+rVV10) used 8.0 vCPU-minutes.", "Of these, the runs added for the analysis of the Fermi level (methods run: r²SCAN+rVV10) used 6.9 vCPU-minutes.", "A calculation may also rest on runs that weren't added for it."]}}